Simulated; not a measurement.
{"formula": "CoSn4", "space_group": "Fdd2", "property": "optical response and colour of a metal", "method": {"name": "r²SCAN", "program": "dft", "known_error": "In our tests on 21 metals, its reflectance near 633 nm missed the measured one by 4 percentage points in the median, but by 19 to 28 in copper, TiN and AuAl₂, and in an earlier test by 38 in VN."}, "notes": ["The spectrum is that of independent particles, without local fields or spin–orbit coupling. The free electrons' damping isn't calculated, but taken as 0.1 eV. The transitions between bands are smeared by 0.1 eV, and their lifetimes, which would smooth peaks and dips, are left out.", "A reflectance is a flat surface's at normal incidence, and the colour is that of its mirror reflection in daylight. They and ε are means over polarisations. The film is free-standing and has that mean ε, and the sunlight is AM1.5G. The sphere is far smaller than the wavelength, and a value for a range is a mean over photon energy.", "The lowest plasmon is taken as the first energy at which ε₁ rises through zero with an ε₂ under 2, or under 5 if that zero is sharp. The strongest peak of energy loss can lie far higher. Over 8 eV ε₁ often grazes zero, so the plasmon can be many eV wide, and another zero could have counted. Its energy hasn't been tested against measurement.", "The remaining notes are on the crystal's structure and ground state.", "r²SCAN puts the magnetic metals Cr, Fe and Co too low in energy beside many of their compounds, so one that has been made can seem unstable, most of all where that element is among its competing phases. r²SCAN puts grey tin, the reference for Sn, about 0.1 eV per atom too far below white tin, the metal (against the real difference in Mehl et al., arXiv:2010.07168). So a metal's formation energy can be about 0.1 eV too high for each Sn atom, as our fit to measured intermetallics also finds, with a wide scatter. That changes its energy above the hull only where elemental Sn is a competing phase."], "caution": "The crystal's structure or ground state is in some doubt; see the notes after the results.", "values": {"unscreened_plasma_energy_of_free_electrons_eV": 3.67, "least_unscreened_plasma_energy_over_polarisations_eV": 3.13, "polarisation_of_plasmon_and_onset": "along a", "lowest_plasmon_eV": 13.86, "interband_onset_eV": null, "reflectance_percent": {"450 nm": 67, "550 nm": 66, "633 nm": 65, "650 nm": 65}, "permittivity_at_633_nm": {"ε1": -3.8, "ε2": 39}, "interband_ε2": {"0.5 eV": 77, "0.75 eV": 52, "1 eV": 46, "1.25 eV": 43, "1.5 eV": 38, "2 eV": 38, "3 eV": 19, "5 eV": 5.2}, "plasmonic_quality_−ε1/ε2_at_633_nm": 0.1, "colour_CIELAB": {"L*": 85, "a*": -1, "b*": -1, "C*": 1}, "sunlight_absorbed_by_an_opaque_piece_percent": 34, "daylight_through_a_10_nm_film_percent": 11, "width_of_hyperbolic_range_eV": 0.0, "absorption_of_a_small_sphere_in_water_um2_per_um3": {"400 to 700 nm": 9.1, "700 to 1350 nm": 3.4}, "mean_interband_ε2_from_800_to_2500_nm": 48}, "structure": {"cell": {"a": 10.796, "b": 11.502, "c": 7.693}, "sites": [["Co", "8a", 0, 0, 0], ["Sn", "16b", 0.0476, 0.1445, 0.2289], ["Sn", "16b", 0.1021, 0.1175, 0.7623]], "relaxed_in": "r²SCAN", "starting_structure": "a calculated one from the Open Quantum Materials Database"}, "ground_state": {"method": "r²SCAN", "program": "dft", "energy_above_hull_meV_per_atom": 165, "magnetic_order": "none"}, "notes_on_the_results": {"notes": ["The free electrons' plasma energy is 3.67 eV (4.4 along a, 3.1 along b and 3.4 along c). The plasmon is given for light polarised along a, where the crystal conducts best. That polarisation's ε₁ first rises through zero at 1.01 eV, but with an ε₂ of 42 that is too damped to count as a plasmon. The lowest zero that is sharp, or has little loss, is the plasmon at 13.86 eV.", "For light polarised along a, the ε₂ of the transitions between bands is already over 1 at 0.3 eV, the lowest energy that is looked at, so no onset is given. A clear window, in which it stays under 1 just above the plasmon, is looked for only where the plasmon lies under 5 eV.", "At 633 nm, depending on the polarisation, it reflects 67% along a, 64% along b and 65% along c, a contrast of 3 points.", "The absorption of a small sphere of it in water has no strong, clear peak between 0.5 and 5 eV, but rises to 71 μm² per μm³ by 5 eV. The sphere's plasmon needs ε₁ near −3.5 and a small ε₂.", "From 1.20 eV to 1.90 eV, ε₁ is negative for one polarisation and positive for another, and that is the widest of several such stretches. But to count as hyperbolic it has to be larger in size than ε₂ in both, and no such range is 0.05 eV wide. Within that stretch it comes nearest at 1.32 eV, where ε is 7.0 + 41i along a, −3.0 + 46i along b and 1.5 + 39i along c.", "The remaining notes are on the crystal's structure and ground state.", "Another structure of this formula, one built by analogy with a form of RhSn₄, in space group I4_1/acd, lies 78 meV per atom below the crystal."]}, "run_times": {"this_property": ["r²SCAN single point with independent-particle optics (10 atoms, 256 k-points, 151 bands, k·p interpolation between the k-points): 3.2 min on 4 vCPUs (AMD EPYC)."]}}